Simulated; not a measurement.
{"formula": "Li2SrBe4O6", "space_group": "P4/ncc", "property": "refractive index and optical absorption", "method": {"name": "r²SCAN by independent particles, moved to HSE06's gap, without excitons, local fields, phonons or spin–orbit coupling", "program": "dft", "known_error": "In our tests on 54 crystals with direct gaps over 1.2 eV, it missed the refractive index measured below the gap by 3% on average, while Abbe numbers were about a quarter too high, and absorption near the edge was often only half the measured."}, "notes": ["The onsets rest on HSE06's gap, which is too narrow in such oxides, and leave out excitons, which lower a real edge and so take back some of that error: little of it in MgO, and more than all of it in cubic Li₂O.", "Coordinates of k are in the reciprocal axes of the conventional cell.", "The remaining notes are on the crystal's structure and ground state.", "The gap in r²SCAN is typically 20 to 30% too narrow, by our tests."], "values": {"refractive_index_at_long_wavelengths": 1.69, "electronic_permittivity": 2.86, "refractive_index_at_589_nm": 1.71, "refractive_index_at_589_nm_by_polarisation": {"across c": 1.71, "along c": 1.7}, "birefringence_at_long_wavelengths": 0.002, "birefringence_at_589_nm": 0.002, "abbe_number": 71, "onset_of_direct_absorption_at_1_per_μm_eV": 7.46, "onset_above_band_gap_eV": 0.21, "onset_of_direct_absorption_at_10_per_μm_eV": 7.87, "direct_absorption_at_589_nm_per_μm": 0, "efficiency_of_an_ideal_solar_cell_0.5_μm_thick_by_direct_absorption_percent": 0.0}, "structure": {"origin_choice": 2, "cell": {"a": 7.15, "c": 8.895}, "sites": [["Li", "8f", 0.131, 0.869, 0.25], ["Sr", "4c", 0.25, 0.25, 0.1526], ["Be", "16g", 0.0309, 0.6194, 0.0782], ["O", "8f", 0.5916, 0.4084, 0.25], ["O", "16g", 0.0036, 0.6622, 0.5421]], "relaxed_in": "r²SCAN", "starting_structure": "a calculated one from the Open Quantum Materials Database"}, "ground_state": {"method": "r²SCAN", "program": "dft", "energy_above_hull_meV_per_atom": 0, "magnetic_order": "none"}, "notes_on_the_results": {"notes": ["Every transition is moved up by 1.11 eV, which makes the least direct gap 7.28 eV, as in HSE06. The band gap in HSE06 is 7.25 eV, and without phonons nothing is absorbed between the two.", "The transition across r²SCAN's least direct gap, at a point near k = (0, 0, 0.44), is weak: its Kane energy 2|p|²/m is 0.01 eV, as a mean over polarisations (0.00 across c and 0.04 along c). Several states lie at each end, and the Kane energy is summed over those at one end. The first transition at that point whose mean Kane energy is 1 eV or more lies 1.11 eV higher.", "Some polarisation reaches 1 per μm at 7.45 eV, and at 7.53 eV all of them do, a spread of 0.09 eV. By axis, it is first reached at 7.45 eV across c and 7.53 eV along c.", "Up to 14 eV, the mean ε₂, smoothed by 0.1 eV, has a peak of 3.8 at 9.6 eV."]}, "run_times": {"this_property": ["HSE06 single point with band energies (52 atoms, 3×3×3 k-mesh, bands at 8 k-points): 70 s on 16 vCPUs (Intel Xeon).", "r²SCAN single point with independent-particle optics (52 atoms, 36 k-points, 18-point k-mesh for the optics, 264 bands, k·p interpolation between the k-points): 2.6 min on 4 vCPUs (Intel Xeon).", "r²SCAN single point with independent-particle optics (52 atoms, 36 k-points, 1 k-point for the optics, 107 empty bands): 49 s on 4 vCPUs (Intel Xeon).", "Together these used 33 vCPU-minutes."]}}